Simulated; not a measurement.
{"formula": "KO2", "space_group": "Immm", "property": "relaxed structure and ground state", "method": {"name": "HSEsol", "program": "dft", "in_general": "The crystal is relaxed with density functional theory in a plane-wave PAW code, using HSEsol, a hybrid of PBEsol with a quarter of exact exchange at short range, with spin. DFT starts from a learned potential's guess (PET-MAD or PET-OMat) where that lies near the starting structure, and from the starting structure too where the guess goes far. A few collinear magnetic orders are tried wherever a moment survives, and the relaxation keeps the starting symmetry unless such an order lowers it. All this is at 0 K, for perfectly ordered crystals, without zero-point energy, spin–orbit coupling, a Hubbard U or long-range dispersion forces. Here r²SCAN relaxes each crystal first and searches its magnetic orders. HSEsol then relaxes it again on a coarser k-mesh, and its energy is corrected to the usual mesh by the change that r²SCAN shows between the two. In HSE06, where we tested it, that leaves an error of about 2 meV per atom in an insulator, and up to 20 in a metal. Where both functionals give a crystal no moments and a gap of over 0.15 eV, and r²SCAN shows that the coarser mesh displaces its structure, that is corrected in the same way.", "caveats": ["HSEsol keeps HSE06's screening length, which HSE06's authors chose partly by its agreement with 13 solids' measured band gaps, and this crystal may have been among them."]}, "caution": "Some of these results are doubtful; see the notes after them.", "structure": {"cell": {"a": 3.665, "b": 4.066, "c": 6.721}, "sites": [["K", "2a", 0, 0, 0], ["O", "4i", 0, 0, 0.4027]], "relaxed_in": "HSEsol", "starting_structure": "a measured one from the Crystallography Open Database", "before_relaxation": {"space_group": "I4/mmm", "cell": {"a": 4.033, "c": 6.699}, "sites": [["K", "2a", 0, 0, 0], ["O", "4e", 0, 0, 0.4045]]}}, "values": {"volume_Å3_per_atom": 16.69, "density_g_per_cm3": 2.36, "formation_energy_eV_per_atom": -0.854, "band_gap_eV": 2.13, "least_direct_gap_eV": 2.5, "magnetic_order": "antiferromagnetic", "net_spin_moment_μB_per_formula_unit": 0.0, "largest_atomic_spin_moment_μB": 0.3}, "measured": ["Measured at an unlisted temperature, in space group I4/mmm: a = 4.033 Å and c = 6.699 Å (Abrahams and Kalnajs, Acta Crystallographica 8, 503, 1955; COD 2310803). The relaxed volume is 8.1% smaller. The relaxed crystal is less symmetric than the measured one: its cell's shape differs by strains of up to 6.8%, and its atoms are displaced by up to 0.01 Å."], "notes_on_the_results": {"notes": ["Relaxed KO₂: space group Immm, 3 atoms in the primitive cell, 16.69 Å³ per atom, 2.36 g/cm³", "The crystal began in space group I4/mmm with 3 atoms in the primitive cell, and lost some of that symmetry.", "Neighbours: K has 10 O (2 at 2.71 and 8 at 2.81 Å). O has 1 O at 1.31 Å and 5 K (1 at 2.71 and 4 at 2.81 Å). The shortest K–K distance is 3.66 Å.", "Formation energy: −0.854 eV per atom, from bcc K (space group Im-3m) and O₂ molecules.", "Magnetism: antiferromagnetic, with no net moment. Spins are parallel out to 3.41 Å, and opposed in all of the O–O pairs at 3.43 Å and in all at 3.66 Å. The moments within atomic spheres, whose radii are about 0.4 of each atom's shortest bond and so grow with it, are O ±0.30 μB. r²SCAN searched the magnetic orders from five collinear starts, and its best with opposed spins was then relaxed in HSEsol, as were parallel spins. In HSEsol it lies 1.1 meV per O below them. r²SCAN ranked the orders without a gap, which changes the couplings, so an order that wasn't tried in HSEsol may lie lower. In r²SCAN itself, the best order with opposed spins lies 3.2 meV per O above parallel spins.", "r²SCAN had relaxed the crystal to 16.80 Å³ per atom.", "The first relaxation, in r²SCAN, ended with no gap, so HSEsol was also started from the starting structure. That start ended within 4 meV per atom of the first, which is too near to rank them on these k-meshes. The first one's result is given.", "Band gap (HSEsol): 2.13 eV, indirect. The least direct gap is 2.50 eV. That is in the zone of the magnetic cell, which is twice as large as the crystal's primitive cell and folds its bands. On this structure r²SCAN's gap is 0.44 eV, and its least direct gap is 0.77 eV."]}, "run_times": {"this_calculation": ["r²SCAN single point, 28 runs: from 3 s (3 atoms, 200 k-points, spin-polarised) to 32 s (6 atoms, 2,304 k-points, spin-polarised) on 4 vCPUs, summing to 4.3 min.", "r²SCAN single point, 3 runs (6 atoms, spin-polarised): from 7 s to 18 s (both of those: 1,008 k-points) on 16 vCPUs, summing to 39 s.", "r²SCAN relaxation, 5 runs (spin-polarised): from 6 s (3 atoms, 800 k-points, 6 steps) to 49 s (3 atoms, 4,500 k-points, 5 steps) on 4 vCPUs, summing to 2.2 min.", "HSEsol single point, 4 runs (spin-polarised): from 20 s (3 atoms, 6×6×6 k-mesh) to 2.0 min (6 atoms, 256 k-points) on 16 vCPUs (AMD EPYC), summing to 4.8 min.", "HSEsol relaxation, 5 runs (spin-polarised): from 67 s (6 atoms, 81 k-points, 2 steps) to 9.4 min (6 atoms, 256 k-points, 5 steps) on 16 vCPUs, summing to 24 min.", "r²SCAN single point with band energies, 2 runs (6 atoms, 1,008 k-points, spin-polarised): 7 s (bands at 40 k-points) and 15 s (bands at 316 k-points) on 16 vCPUs (AMD EPYC).", "HSEsol single point with band energies (6 atoms, 75 k-points, bands at 4 k-points, spin-polarised): 29 s on 16 vCPUs (AMD EPYC).", "Together these used 8.6 vCPU-hours."]}}